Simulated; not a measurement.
{"formula": "MgMnF5", "space_group": "P2_1/c", "property": "orbital make-up of the electronic states", "method": {"name": "r²SCAN+U (U = 1.7 eV on Mn), with Löwdin's projections of the states", "program": "our DFT code", "known_error": "In our tests on eleven compounds of Cr to Ni, VASP's U, which acts on other orbitals than our DFT code's, gave the d states 1 to 9 points more of the valence edge, in one made the lowest empty state another band's, and moved the d states' centre up by up to 0.4 eV and the anion's p down by up to 0.6 in the five where those were compared, while another choice of orbitals often changes a share by 10 to 60% of itself."}, "notes": ["Our DFT code projects the states on free atoms' orbitals, made orthogonal by Löwdin's method, and our own script averages over energy, so counts and shares are approximate.", "A shell's centre is the mean energy of the middle 80% of its filled states, over all its element's atoms, and its marks are the means around their 10% and 90% points. Its count includes its share of the bonds, so a formally empty shell has one too.", "What a shell has below the lowest energy that is counted, as in the 2s bands of N, O and F, is left out, so its count can be short.", "Energies are from the valence-band top, and states are counted down to −12 eV. A shell may have gaps between its marks, so its centre is a mean and needn't be a level. Weight in a distant band can pull a mark far out, and the centre too.", "The U lowers the filled states of the shell that it acts on and raises the empty ones, so these figures depend on its size.", "The shares of the highest filled and the lowest empty state are means over any states that are degenerate with them. Those within 0.3 eV can differ, since a flatter band nearby can outweigh that state.", "The rest of the states lies in shells that aren't named, such as most elements' outer s, or in no orbital, as between the atoms. Most metals' empty p shells aren't projected on, so their neighbours' counts and shares take in part of that weight.", "The remaining notes are on the crystal's structure and ground state.", "In our tests on five chlorides and bromides, the gap in r²SCAN with a U was up to 1.5 eV too narrow. We have tested no fluoride, whose gap may be several eV too narrow.", "r²SCAN+U can choose the wrong magnetic order, or give one to a crystal that really has none."], "caution": "The crystal's structure or ground state is in some doubt; see the notes after the results.", "structure": {"cell": {"a": 4.996, "b": 9.399, "c": 7.727, "beta": 110.07}, "sites": [["Mg", "4e", 0.0246, 0.013, 0.2187], ["Mn", "4e", 0.3886, 0.24, 0.6282], ["F", "4e", 0.0881, 0.1183, 0.6225], ["F", "4e", 0.1381, 0.1111, 0.0108], ["F", "4e", 0.3049, 0.16, 0.3583], ["F", "4e", 0.3084, 0.6388, 0.3479], ["F", "4e", 0.3664, 0.6027, 0.7492]], "relaxed_in": "r²SCAN+U (U = 1.7 eV on Mn)", "starting_structure": "a calculated one from the Materials Project"}, "values": {"filled_shells": {"Mn 3d": {"electrons_per_atom": 4.7, "centre_eV": -3.26, "lower_mark_eV": -5.5, "upper_mark_eV": -0.5}, "F 2p": {"electrons_per_atom": 5.7, "centre_eV": -3.33, "lower_mark_eV": -5.3, "upper_mark_eV": -1.8}}, "shares_within_0.3_eV_of_the_valence_band_top_percent": {"Mn 3d": 54, "F 2p": 42, "the rest": 3}, "shares_within_0.3_eV_of_the_conduction_band_bottom_percent": {"Mn 3d": 65, "F 2p": 30, "the rest": 5}, "shares_of_the_highest_filled_state_percent": {"Mn 3d": 53, "F 2p": 44, "the rest": 3}, "shares_of_the_lowest_empty_state_percent": {"Mn 3d": 67, "F 2p": 27, "the rest": 6}}, "ground_state": {"method": "r²SCAN+U", "program": "our DFT code", "energy_above_hull_meV_per_atom": 35, "magnetic_order": "antiferromagnetic"}, "notes_on_the_results": {"notes": ["The remaining notes are on the crystal's structure and ground state.", "The electrons with a U may settle in several states, and this is the lowest that a search found in this cell."]}, "run_times": {"this_property": ["Our DFT code, r²SCAN+U single point with density of states (28 atoms, 72 k-points, 576-point k-mesh for the density of states, spin-polarised): 2.9 min on 16 vCPUs (AMD EPYC)."]}}